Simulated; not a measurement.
{"formula": "Ca2YMg6", "space_group": "P6/mmm", "property": "Bader charges", "method": {"name": "r²SCAN, with Bader's analysis of the density", "program": "our DFT code", "known_error": "In our tests on over 100 crystals, our DFT code's and VASP's mean charges of an element differed by 0.01 e in the median, and by about 0.3 e at most, in perchlorates, where our DFT code's match a calculation with all the electrons."}, "notes": ["A Bader charge is not an oxidation state: in a salt it's usually smaller, and in an alloy it also counts how the atoms share the space.", "Our own script averages the atoms' charges, and gives any maximum of the density on a bond between two like atoms of a non-metal or metalloid to those atoms.", "Electrons between the atoms, as in an electride, count as an atom's unless the density has a maximum there."], "caution": "Some of these results are doubtful; see the notes after them.", "values": {"mean_charges_e": {"Ca": 1.2, "Y": 1.08, "Mg": null}, "mean_basin_volumes_Å3": {"Ca": 17.6, "Y": 23.8, "Mg": 29.7}, "electrons_outside_the_atoms_per_formula_unit": null}, "structure": {"cell": {"a": 9.13, "c": 3.494}, "sites": [["Ca", "2c", "1/3", "2/3", 0], ["Y", "1a", 0, 0, 0], ["Mg", "6k", 0.3296, 0, 0.5]], "relaxed_in": "r²SCAN", "starting_structure": "a calculated one from the Alexandria database"}, "ground_state": {"method": "r²SCAN", "program": "our DFT code", "energy_above_hull_meV_per_atom": 80, "magnetic_order": "none"}, "notes_on_the_results": {"notes": ["The density has maxima away from the nuclei, whose 1.34 electrons per formula unit belong to no atom.", "Some are so faint that a small change of the density could remove them. Mg has −0.36 e with them and about −0.58 without, so its charge is not settled.", "The basins leave out 6% of the cell, where the density is under 0.001 electrons per bohr³ or belongs to no atom."]}, "run_times": {"this_property": ["Our DFT code, r²SCAN single point with Bader charges (9 atoms, 504 k-points): 31 s on 4 vCPUs (AMD EPYC)."]}}